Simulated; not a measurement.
{"formula": "LiSbF6", "space_group": "R-3", "property": "point defect", "of": {"defect": "Li vacancy"}, "method": {"name": "HSE06 supercell at one k-point, with the atoms held where r²SCAN left them after a search in PBEsol, and corrected for its size", "program": "VASP 6.6.1, with our DFT code for the band gap and the permittivities, and pydefect 0.10.1 for the correction", "known_error": "This sort of defect wasn't checked systematically, but donors' levels deeper than 0.1 eV were 0.3 eV from measured ones on average, and anion vacancies' 0.5 eV; it binds localised holes less deeply than our study in r²SCAN, by up to 2 eV in the widest gaps."}, "notes": ["Charges from +3 to −1 were calculated, in a supercell of 64 atoms whose images lie 10.2 Å apart. There, at one mean-value k-point, away from Γ, VASP relaxed 18 defect structures with PBEsol, and then, with r²SCAN, the best at each charge that the defect held. A relaxation stops, often at its first step in the second functional, once it is predicted to gain under 4 meV more in the first or 8 meV in the second, and that gain is counted. One that runs out of steps may have up to 50 meV left. The size correction (after Kumagai and Oba) uses a static permittivity of 4.7 to 5.2 by axis.", "The remaining notes are on the crystal's structure and ground state.", "The gap of a halide in r²SCAN is typically 25 to 35% too narrow, by our tests."], "caution": "Some of these results are doubtful; see the notes after them.", "values": {"host_band_gap_eV": 7.76, "stable_charges": [0, -1], "further_charges_may_be_stable": true, "transition_levels": [{"charges": "0/-1", "above_valence_band_eV": 1.15, "below_conduction_band_eV": 6.61}]}, "structure": {"cell": {"a": 5.09, "c": 13.609}, "sites": [["Li", "3a", 0, 0, 0], ["Sb", "3b", 0, 0, 0.5], ["F", "18f", 0.0113, 0.3856, 0.2471]], "relaxed_in": "r²SCAN", "starting_structure": "a calculated one from the Materials Project"}, "ground_state": {"method": "r²SCAN", "program": "our DFT code", "energy_above_hull_meV_per_atom": 0, "magnetic_order": "none"}, "notes_on_the_results": {"notes": ["VASP then ran HSE06 on two of the defect's structures and on the perfect cell, with the atoms held. Those are the states that were stable in r²SCAN or might become so, and the hybrid hasn't tested any other charge. The valence-band top is the perfect cell's highest level, moved by r²SCAN's step from its k-point to the true top, and the gap of 7.8 eV is HSE06's by our DFT code. These values leave out spin–orbit coupling, which hardly changes the ground state's gap.", "As the Fermi level rises through the gap, the defect's charge goes from 0 to −1. (0/−1) lies 1.15 eV above the valence-band top and 6.61 eV below the conduction-band bottom. No positive state was found to be stable in the gap (but no starting structure put a second hole into the first one's distortion).", "Counting from the valence-band top, the study from r²SCAN's energies, in the same gap, has (0/−1) at 2.87 eV. That study's energy at a charge of 0 isn't plain r²SCAN's, whose self-interaction tends to spread a carrier. The trapped hole's energy is taken from its orbital, as calculated in the same structure without that carrier.", "At a charge of −1, its 6 nearest F (at first 2.01 Å away) move about 0.05 Å outwards. At a charge of 0, with one unpaired electron and 83% of the atoms' spin on one F, its 6 nearest F (at first 2.01 Å away) move about 0.05 Å outwards.", "At a charge of 0, HSE06 leaves a force of 0.8 eV/Å, net of any in the perfect cell, on an atom, so that state might gain up to some tenths of an eV by relaxing. With self-interaction taken out, the study in r²SCAN traps a hole 2.87 eV from the valence-band top, at a charge of 0. Methods can differ by half an eV or more on such a carrier, even on one structure.", "HSE06 often makes so wide a gap too narrow, by a few tenths of an eV or, in the widest, by over 2 eV, so levels may lie further from one edge or both than is given, and one just inside the true gap may be missed.", "The remaining notes are on the crystal's structure and ground state.", "Learned potentials relaxed some other structures of this formula and put them higher, and DFT didn't calculate them, so one may still be lower."]}, "run_times": {"this_property": ["Our DFT code, r²SCAN single point (8 atoms, 98 k-points): 5 s on 4 vCPUs (AMD EPYC).", "Our DFT code, HSE06 single point with band energies (8 atoms, 4×4×4 k-mesh, bands at 1 k-point): 11 s on 16 vCPUs (AMD EPYC).", "Our DFT code, r²SCAN single point with band energies (8 atoms, 6×6×6 k-mesh, bands at 4 k-points): 4 s on 4 vCPUs (AMD EPYC).", "Our DFT code, r²SCAN DFPT Γ-point phonons, permittivity and Born charges with their ground state (8 atoms, 98 k-points, further k-points of its own for the field's response): 11 s on 16 vCPUs (AMD EPYC).", "pydefect, finite-size charge corrections, 28 runs: 2 to 4 s each on 4 vCPUs (AMD EPYC), summing to 62 s.", "Its runs, timed or not, include those on the perfect crystal, and the semilocal search for the defect's structures."]}}